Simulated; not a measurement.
{"formula": "CsTl2F7", "space_group": "Cmmm", "property": "band gap under pressure", "method": {"name": "r²SCAN, from cells of slightly less and more volume with the shape and atoms relaxed, at 0 K", "program": "dft", "known_error": "In our tests of r²SCAN on nine mostly stiff crystals without moments, the gap's dE/d ln V was on average 1.0 eV from the measured one and its dE/dP 7 meV per GPa, though a soft crystal's error per GPa can be many times that."}, "notes": ["The slopes leave out spin–orbit coupling, which can change them.", "The remaining notes are on the crystal's structure and ground state.", "The gap of a halide in r²SCAN is typically 25 to 35% too narrow, by our tests."], "structure": {"cell": {"a": 6.855, "b": 11.577, "c": 4.383}, "sites": [["Cs", "2a", 0, 0, 0], ["Tl", "4j", 0, 0.3088, 0.5], ["F", "2c", 0.5, 0, 0.5], ["F", "4i", 0, 0.2956, 0], ["F", "8q", 0.1891, 0.1465, 0.5]], "relaxed_in": "r²SCAN", "starting_structure": "a calculated one from the Alexandria database"}, "values": {"gap_slope_with_pressure_meV_per_GPa": 67.9, "gap_slope_with_log_volume_eV": -4.25, "least_direct_gap_slope_with_log_volume_eV": -5.06, "hydrostatic_bulk_modulus_GPa": 62.6}, "ground_state": {"method": "r²SCAN", "program": "dft", "energy_above_hull_meV_per_atom": 0, "band_gap_eV": 2.69, "band_gap_with_spin_orbit_eV": 2.67, "magnetic_order": "none"}, "notes_on_the_results": {"notes": ["With 2% less and more volume (steps of 0.02 in ln V), and the shape and atoms relaxed, the pressure changes by +1.31 and −1.19 GPa, which is a bulk modulus of 62.6 GPa. Each 1% of volume changes a by 0.21%, b by 0.55% and c by 0.24%.", "The r²SCAN gap changes by +81 meV when squeezed and by −89 meV when stretched, so dE/d ln V is −4.25 eV and dE/dP is 67.9 meV per GPa.", "The least direct gap changes by +100 meV when squeezed and by −102 meV when stretched, so its dE/d ln V is −5.06 eV and its dE/dP is 80.9 meV per GPa."]}, "run_times": {"this_property": ["r²SCAN relaxation in a fixed cell, 6 runs (10 atoms, 252 k-points): from 5 s (3 steps) to 23 s (2 steps) on 16 vCPUs, summing to 65 s.", "r²SCAN single point with band energies, 3 runs (10 atoms, 48 k-points, bands at 48 k-points): 5 s each on 4 vCPUs (AMD EPYC), summing to 15 s.", "Together these used 18 vCPU-minutes."]}}